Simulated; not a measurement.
{"formula": "SrAu2Zn2", "space_group": "I4/mmm", "property": "plasma frequency and Fermi velocity", "method": {"name": "r²SCAN", "program": "The DFT code and BoltzTraP2 26.3.1", "known_error": "In our tests on 28 metals, its plasma frequencies missed the measured ones by 13% in the median and were mostly too high, most of all in the magnets Fe and FeSn, at 1.7 and 2.6 times the measured."}, "notes": ["BoltzTraP2 interpolated the bands from 1183 irreducible k-points. The sums over the Fermi surface are at 300 K, without spin–orbit coupling. The plasma frequency is Drude's, unscreened. All electrons are taken to have one mean free path λ, which isn't calculated. Correlations that make electrons heavier are left out."], "structure": {"cell": {"a": 4.269, "c": 11.708}, "sites": [["Sr", "2a", 0, 0, 0], ["Au", "4e", 0, 0, 0.3794], ["Zn", "4d", 0, 0.5, 0.25]], "relaxed_in": "r²SCAN", "starting_structure": "a calculated one from the Open Quantum Materials Database"}, "values": {"plasma_frequency_eV": 5.92, "rms_fermi_velocity_1e5_m_per_s": 8.46, "resistivity_times_mean_free_path_1e-16_ohm_m2": 12.9, "lowest_plasma_frequency_eV": 4.97, "highest_plasma_frequency_eV": 6.34, "resistivity_times_mean_free_path_along_best_axis_1e-16_ohm_m2": 10.9, "resistivity_times_mean_free_path_along_worst_axis_1e-16_ohm_m2": 20.1}, "ground_state": {"method": "r²SCAN", "program": "dft", "energy_above_hull_meV_per_atom": 0, "magnetic_order": "none"}, "notes_on_the_results": {"notes": ["The plasma frequency is 6.34 eV in the ab plane and 4.97 along c, with a root mean square of 5.92. On their own k-mesh, these sums have 0.40 states per eV and atom at the Fermi level.", "The resistivity times λ is 10.9 × 10⁻¹⁶ Ω m² in the ab plane and 20.1 along c, with a harmonic mean of 12.9."]}, "run_times": {"this_property": ["r²SCAN single point with band energies, 5 runs (5 atoms, 400 k-points): from 13 s (bands at 87 k-points) to 25 s (bands at 320 k-points) on 4 vCPUs (AMD EPYC), summing to 93 s.", "r²SCAN single point with band energies, 2 runs (5 atoms, 400 k-points): 10 s (bands at 444 k-points) and 13 s (bands at 1,183 k-points) on 16 vCPUs (AMD EPYC).", "BoltzTraP2, band interpolation and Boltzmann transport, 4 runs (5 atoms, 5 bands): from 9 s (444 irreducible k-points) to 19 s (1,183 irreducible k-points) on 4 vCPUs (AMD EPYC), summing to 50 s.", "Together these used 16 vCPU-minutes."]}}